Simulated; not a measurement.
{"formula": "CsSbO3", "space_group": "R-3", "property": "refractive index and optical absorption", "method": {"name": "r²SCAN by independent particles, moved to HSE06's gap, without excitons, local fields, phonons or spin–orbit coupling", "program": "dft", "known_error": "In our tests on 54 crystals with direct gaps over 1.2 eV, it missed the refractive index measured below the gap by 3% on average, while Abbe numbers were about a quarter too high, and absorption near the edge was often only half the measured."}, "notes": ["Local fields would lower the index and the absorption most for light polarised perpendicular to its layers. In our tests on four layered semiconductors, that index less the one within the layers was 0.2 to 0.6 too high, so a large birefringence may be half the real one, and a small one many times too small or of the wrong sign. If p, d or f levels of Sb form a band edge, spin–orbit coupling mixes them, which can brighten a weak or forbidden transition, though not one that parity forbids, and can shrink the spread between polarisations.", "The remaining notes are on the crystal's structure and ground state.", "The gap in r²SCAN is typically 20 to 30% too narrow, by our tests."], "values": {"refractive_index_at_long_wavelengths": 1.73, "electronic_permittivity": 3.01, "refractive_index_at_589_nm": 1.76, "refractive_index_at_589_nm_by_polarisation": {"across c": 1.76, "along c": 1.75}, "birefringence_at_long_wavelengths": 0.01, "birefringence_at_589_nm": 0.011, "abbe_number": 39, "onset_of_direct_absorption_at_1_per_μm_eV": 4.94, "onset_above_band_gap_eV": 0.55, "onset_of_direct_absorption_at_10_per_μm_eV": 5.32, "direct_absorption_at_589_nm_per_μm": 0, "efficiency_of_an_ideal_solar_cell_0.5_μm_thick_by_direct_absorption_percent": 0.0}, "structure": {"cell": {"a": 5.437, "c": 23.466}, "sites": [["Cs", "6c", 0, 0, 0.1211], ["Sb", "6c", 0, 0, 0.3335], ["O", "18f", 0.0006, 0.4045, 0.9513]], "relaxed_in": "r²SCAN", "starting_structure": "a calculated one from the Open Quantum Materials Database"}, "ground_state": {"method": "r²SCAN", "program": "dft", "energy_above_hull_meV_per_atom": 0, "magnetic_order": "none"}, "notes_on_the_results": {"notes": ["Every transition is moved up by 0.96 eV, which makes the least direct gap 4.57 eV, as in HSE06. The band gap in HSE06 is 4.38 eV, and without phonons nothing is absorbed between the two.", "The transition across r²SCAN's least direct gap, at Γ, is forbidden or nearly so: its Kane energy 2|p|²/m is under 0.01 eV. The first transition at that point whose mean Kane energy is 1 eV or more lies 0.49 eV higher.", "Direct absorption that is under 1 per μm, but can still matter in a thick piece, begins at the least direct gap of 4.57 eV.", "Some polarisation reaches 1 per μm at 4.79 eV, and at 4.99 eV all of them do, a spread of 0.20 eV. By axis, it is first reached at 4.99 eV across c and 4.79 eV along c.", "Up to 12 eV, the mean ε₂, smoothed by 0.1 eV, has peaks of 1.8 at 6.9 eV, 2.6 at 8.8 eV, 3.5 at 10.0 eV and 3.6 at 10.7 eV.", "The onsets share the error of HSE06's gap. In our tests on crystals other than halides to which it gave 4 to 6 eV, HSE06 missed 14 measured band gaps by 0.4 eV on average, nearly always too narrow, and 28 edges of absorption by as much, either way."]}, "run_times": {"this_property": ["HSE06 single point with band energies (10 atoms, 32 k-points, bands at 2 k-points): 10 s on 16 vCPUs (Intel Xeon).", "r²SCAN single point with independent-particle optics (10 atoms, 81 k-points, 81 bands, k·p interpolation between the k-points): 31 s on 4 vCPUs (Intel Xeon).", "r²SCAN single point with independent-particle optics (10 atoms, 81 k-points, 1 k-point for the optics, 21 empty bands): 16 s on 4 vCPUs (Intel Xeon).", "Together these used 5.8 vCPU-minutes."]}}